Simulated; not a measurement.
{"formula": "In3Ga2F9", "space_group": "R-3c", "property": "spin–orbit splittings at the band edges", "method": {"name": "r²SCAN with spin–orbit coupling", "program": "dft", "known_error": "In our tests on 11 semiconductors with no atom heavier than tellurium, r²SCAN's split-off energies were typically 5% under the measured ones (in Carrier and Wei, arXiv:cond-mat/0403409), while its gaps are usually too narrow, and its spin splittings have had only one test against measurement (Sakano et al., arXiv:1205.3005)."}, "notes": ["The bands, and so the gap, were made self-consistent with spin–orbit coupling, with no atom moved.", "The crystal has an inversion, which with time reversal keeps every level twofold, so no band's spins are split.", "Coordinates of k are in the reciprocal axes of the conventional cell.", "The remaining notes are on the crystal's structure and ground state.", "The gap of a halide in r²SCAN is typically 25 to 35% too narrow, by our tests."], "structure": {"cell": {"a": 10.556, "c": 14.336}, "sites": [["In", "18e", 0.3772, 0, 0.25], ["Ga", "12c", 0, 0, 0.1531], ["F", "18e", 0.8652, 0, 0.25], ["F", "36f", 0.0165, 0.1603, 0.0912]], "relaxed_in": "r²SCAN", "starting_structure": "a calculated one from the Alexandria database"}, "values": {"r²SCAN_gap_without_the_coupling_eV": 3.62, "r²SCAN_gap_with_the_coupling_eV": 3.6, "valence_top_at": "Γ", "conduction_bottom_at": "near k = (0, 0, 1)", "valence_spin_splitting_meV": 0, "valence_spin_splitting_coefficient_α_eV_Å": 0, "conduction_spin_splitting_meV": 0, "conduction_spin_splitting_coefficient_α_eV_Å": 0}, "ground_state": {"method": "r²SCAN", "program": "dft", "energy_above_hull_meV_per_atom": 67, "magnetic_order": "none"}, "notes_on_the_results": {"notes": ["Without the coupling, neither edge is a threefold level that lies clear of the other bands, so no split-off energy is given."]}, "run_times": {"this_property": ["r²SCAN+SOC single point with band energies (28 atoms, 3×3×3 k-mesh, with a search for the band edges over many further k-points): 13 s on 16 vCPUs (AMD EPYC)."]}}